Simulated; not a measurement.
{"formula": "SrCa2Sb2", "space_group": "P-3m1", "property": "effective masses", "method": {"name": "r²SCAN+rVV10 without spin–orbit coupling or phonons, as the bare bands' conductivity masses, averaged over each edge's carriers at 300 K", "program": "The DFT code and BoltzTraP2 26.3.1", "known_error": "In our tests against HSE06 with spin–orbit coupling, r²SCAN's mean masses were 8% off for the electrons of 12 semiconductors and 13% off for the holes of nine, which were mostly too light."}, "notes": ["A carrier's mass is the harmonic mean over directions.", "The distance to the next band is the least at one k-point, among the states within 0.1 eV of the edge.", "Spin–orbit coupling on its heavy atoms can change the masses markedly.", "The remaining notes are on the crystal's structure and ground state.", "The gap in r²SCAN+rVV10 is typically 20 to 30% too narrow, by our tests."], "structure": {"cell": {"a": 5.117, "c": 7.925}, "sites": [["Sr", "1a", 0, 0, 0], ["Ca", "2d", "1/3", "2/3", 0.3538], ["Sb", "2d", "1/3", "2/3", 0.7624]], "relaxed_in": "r²SCAN+rVV10", "starting_structure": "a calculated one, made by putting other elements into a structure from the Materials Project or the Crystallography Open Database and relaxing it with the learned potential PET-OMat"}, "values": {"electron_mass_mₑ": 0.66, "electron_masses_by_direction_mₑ": {"in the ab plane": 0.57, "along c": 0.98}, "electron_density_of_states_mass_mₑ": 1.5, "effective_density_of_conduction_states_at_300_K_per_cm3": 4.5e+19, "conduction_bottom_at": "M", "distance_to_the_next_conduction_band_eV": 0.8, "hole_mass_mₑ": 0.65, "hole_masses_by_direction_mₑ": {"in the ab plane": 1.8, "along c": 0.28}, "hole_density_of_states_mass_mₑ": 0.94, "effective_density_of_valence_states_at_300_K_per_cm3": 2.3e+19, "valence_top_at": "Γ", "distance_to_the_next_valence_band_eV": 0.37}, "ground_state": {"method": "r²SCAN+rVV10", "program": "dft", "energy_above_hull_meV_per_atom": 0, "magnetic_order": "none"}, "run_times": {"this_property": ["r²SCAN+rVV10 single point with band energies, 2 runs (5 atoms, 75 k-points): 7 s (bands at 38 k-points) and 11 s (bands at 50 k-points) on 4 vCPUs (AMD EPYC).", "r²SCAN+rVV10 single point with band energies, 4 runs (5 atoms, 75 k-points): from 6 s (bands at 218 k-points) to 8 s (bands at 320 k-points) on 16 vCPUs (AMD EPYC), summing to 26 s.", "BoltzTraP2, band interpolation and Boltzmann transport (5 atoms, 4 bands, 453 irreducible k-points): 33 s on 4 vCPUs (Intel Xeon).", "Together these used 10 vCPU-minutes."]}}